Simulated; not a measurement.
{"formula": "Ca2LaSe3", "space_group": "Immm", "property": "electric field gradients and quadrupole couplings", "method": {"name": "r²SCAN+rVV10", "program": "dft", "known_error": "In our tests on 74 crystals, 83 quadrupole couplings of various elements lay typically 10% from the measured ones, and within 25% four times in five, though small ones can be far off."}, "notes": ["The gradients are for atoms at rest. Vzz is the tensor's principal value of largest size. A coupling is the size of eQVzz/h, for the isotope's tabulated quadrupole moment Q (Stone, IAEA, INDC(NDS)-0833, 2021). A site's number counts its element's sites in the structure's order."], "caution": "Some of these results are doubtful; see the notes after them.", "values": {"sites": {"Ca": {"Vzz_1e21_V_per_m2": 0.32, "asymmetry": 0.14, "isotope": "43Ca", "quadrupole_coupling_size_MHz": 0.317, "highest_NQR_line_MHz": 0.068}, "La": {"Vzz_1e21_V_per_m2": 1.28, "asymmetry": 0.36, "Vzz_axis": "along a", "isotope": "139La", "quadrupole_coupling_size_MHz": 6.35, "highest_NQR_line_MHz": 1.34}, "Se1": {"Vzz_1e21_V_per_m2": -3.18, "asymmetry": 0.23}, "Se2": {"Vzz_1e21_V_per_m2": 1.93, "asymmetry": 0.18}}}, "structure": {"cell": {"a": 4.194, "b": 5.978, "c": 12.703}, "sites": [["Ca", "4i", 0, 0, 0.3334], ["La", "2a", 0, 0, 0], ["Se", "2d", 0.5, 0, 0.5], ["Se", "4j", 0.5, 0, 0.1727]], "relaxed_in": "r²SCAN+rVV10", "starting_structure": "a calculated one from the Alexandria database"}, "ground_state": {"method": "r²SCAN+rVV10", "program": "dft", "energy_above_hull_meV_per_atom": 53, "magnetic_order": "none"}, "notes_on_the_results": {"notes": ["At Ca, Se1 and Se2, a coarser mesh of k-points may change the gradient by up to a quarter, or by 0.04 × 10²¹ V/m² where it is small."]}, "run_times": {"this_property": ["r²SCAN+rVV10 single point with electric field gradients, 2 runs (6 atoms): 8 s (1,125 k-points) and 35 s (2,560 k-points) on 16 vCPUs (Intel Xeon)."]}}